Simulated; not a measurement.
{"formula": "ZnBeSe2", "space_group": "Pna2_1", "property": "surface energy and band edges", "of": {"face": "(1 0 0)", "termination": "ZnBeSe2, with ZnBeSe2 at 1.09 Å beneath it as cut"}, "method": {"name": "r²SCAN on a slab, with HSE06 for the band edges that are marked so", "program": "dft", "known_error": "In our tests on ten faces, ionisation energies were on average 0.4 eV off in HSE06 and 0.8 in r²SCAN, and up to 1.1 and 1.7 too low (MgO), and seven faces' affinities 0.3 and 0.4 eV off on average, and up to 0.9 and 1.2; the surface energy is untested."}, "notes": ["The band edges are the crystal's own, and leave out the face's states in the gap.", "The cut breaks 4.2 Be–Se (2.25 Å) and 4.2 Zn–Se (2.44 Å) bonds per nm², for the two new faces together.", "The slab is bare and stoichiometric. A learned potential (PET-OMat) chose its cut and starting positions, from which r²SCAN relaxed it, with its middle held. A reconstruction may have been missed.", "The remaining notes are on the crystal's structure and ground state.", "The gap in r²SCAN is typically 20 to 30% too narrow, by our tests."], "values": {"surface_energy_J_per_m2": 0.43, "ionisation_energy_eV": 6.05, "electron_affinity_eV": 2.88, "ionisation_energy_hse06_eV": 6.36, "electron_affinity_hse06_eV": 2.71, "gap_at_face_eV": 3.05, "empty_surface_states_below_conduction_bottom_eV": 0.12, "tensile_surface_stress_averaged_over_directions_N_per_m": 0.3, "outer_atoms_move_out_from_slab_middle_A": {"Se": 0.14, "Be": -0.54, "Zn": -0.49}}, "structure": {"cell": {"a": 6.584, "b": 7.651, "c": 6.283}, "sites": [["Zn", "4a", 0.0872, 0.1239, 0], ["Be", "4a", 0.0776, 0.6255, 0.0015], ["Se", "4a", 0.0683, 0.6108, 0.6435], ["Se", "4a", 0.0976, 0.1392, 0.6108]], "relaxed_in": "r²SCAN", "starting_structure": "a calculated one from the Alexandria database", "slab": {"atoms": 48, "thickness_A": 19.8, "surface_cell": {"a": 6.28, "b": 7.65, "gamma": 90.0}}}, "ground_state": {"method": "r²SCAN", "program": "dft", "energy_above_hull_meV_per_atom": 13, "magnetic_order": "none"}, "run_times": {"this_property": ["The learned potential PET-OMat, first guess at the structure, which DFT may not use (16 atoms): 16 s on 4 vCPUs (AMD EPYC).", "The learned potential PET-OMat, screening and relaxations of candidate slabs, 3 runs (at most 128 atoms): from 43 s (1 face) to 6.5 min (13 faces) on 16 vCPUs (AMD EPYC), summing to 8.8 min.", "r²SCAN relaxation in a fixed cell, 10 runs (cell with vacuum): from 18 s (32 atoms, 9 k-points, 4 steps) to 61 s (80 atoms, 6 k-points, 4 steps) on 16 vCPUs (AMD EPYC), summing to 5.6 min.", "r²SCAN single point, 14 runs (cell with vacuum): from 15 s (48 atoms, 4 k-points) to 66 s (80 atoms, 8 k-points) on 16 vCPUs (AMD EPYC), summing to 7.4 min.", "r²SCAN single point, 6 runs: from 18 s (16 atoms, 48 k-points) to 28 s (32 atoms, 4 k-points, cell with vacuum) on 4 vCPUs (AMD EPYC), summing to 2.3 min.", "r²SCAN single point with band energies, 5 runs (cell with vacuum): from 58 s (48 atoms, 12 k-points, bands at 20 k-points) to 2.4 min (80 atoms, 8 k-points, bands at 17 k-points) on 16 vCPUs (AMD EPYC), summing to 8.0 min.", "r²SCAN single point with band energies, 2 runs (16 atoms, bands at 1 k-point): 14 s (3×3×3 k-mesh) and 16 s (36 k-points) on 4 vCPUs (AMD EPYC).", "HSE06 single point with band energies (16 atoms, 3×3×3 k-mesh, bands at 3 k-points): 33 s on 16 vCPUs (AMD EPYC).", "HSE06 single point, 5 runs (4 k-points, cell with vacuum): from 29 s (32 atoms) to 75 s (48 atoms) on 16 vCPUs (AMD EPYC), summing to 4.1 min.", "Together these used 9.4 vCPU-hours.", "These runs were for 5 cuts of its faces together."]}}